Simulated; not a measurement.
{"title": "SnCl₄(g) + H* → SnCl₃* + HCl(g), at a surface Si atom on H-covered Si(001)-2×1", "sort": "exchange with a surface group", "process": "epitaxy on Si from the vapour, or its doping, pretreatment or contamination", "equation": "SnCl₄(g) + H* → SnCl₃* + HCl(g)", "surface": "H-covered Si(001)-2×1: rows of dimers, eight to a cell. Each dangling bond bears H. The site is a surface Si atom. In the equation, * marks a group on the surface.", "molecules": ["tin tetrachloride"], "series": [{"series": "exchange with a surface group, as the reaction changes (crystal: Si; face: (001)-2×1; cover of the other sites: H; at a surface Si atom)", "what_changes": "the reaction", "here": "SnCl₄(g) + H* → SnCl₃* + HCl(g)"}, {"series": "exchange with a surface group, as the crystal changes (reaction: SnCl₄(g) + H* → SnCl₃* + HCl(g); face: (001)-2×1; cover of the other sites: H)", "what_changes": "the crystal", "here": "Si, at a surface Si atom"}, {"series": "exchange with a surface group, as the face changes (reaction: SnCl₄(g) + H* → SnCl₃* + HCl(g); crystal: Si; cover of the other sites: H)", "what_changes": "the face", "here": "(001)-2×1, at a surface Si atom"}, {"series": "exchange with a surface group, as the site's atoms change (reaction: SnCl₄(g) + H* → SnCl₃* + HCl(g); crystal: Si; face: (001)-2×1; cover of the other sites: H)", "what_changes": "the site's atoms", "here": "at a surface Si atom"}], "method": {"slab": "The slab has 7 atomic layers, and was built at the bulk's r²SCAN+rVV10 lattice constants. Its lowest two layers are held, as is the underside's ending of H. The top's reconstruction and cover were chosen, and weren't tested against others. For this record DFT relaxed all but the 64 held atoms of the slab's 160 (Si₁₁₂H₄₈), in a periodic cell of 15.37 by 15.37 Å at 90° (2.36 nm²) that is 27.5 Å high.", "dft": "Plane-wave PAW DFT in our DFT code, with a cutoff of 510 eV (around which the plane waves fade out), the single k-point (0.25, 0.25), Gaussian smearing of 0.02 eV and a dipole correction. Each gas is one molecule in a box, at the same cutoff. Structures were converged on r²SCAN+rVV10's own forces, to 0.03 eV/Å unless a doubt says otherwise, by our optimiser, in which a learned potential only chooses the next point. Each energy is then a single point with a search for lower electronic states, magnetic ones included. The values in HSE06-D3(BJ), rev-vdW-DF2, RPBE and ωB97M-V are such single points on r²SCAN+rVV10's structures, and not those methods' own minima or saddles. RPBE has no dispersion term, so can put a state that dispersion binds, as it does a large adsorbed molecule, far too high.", "search": "Paths were searched with the potential PET-MAD (PET-MAD-S 1.6, learned from r²SCAN without spin), with D3(BJ) added. From 1 choice of reacting atoms it relaxed 112 poses with the bonds half made, tried to climb from 18 of them to saddles, and drove the bonds from 10 other starts, and found 10 paths, repeats included. 2 of the lowest paths were then tried in DFT. The record gives one that runs downhill from the gas if there is one, and otherwise the lowest, preferring those without side reactions. Each saddle has a negative curvature in DFT, and was followed down on both sides. A lower path, or another reaction altogether, may exist. Any barrier between the gas and the path's start wasn't searched for in DFT.", "zero_point_terms": "They are harmonic, from the vibrations of 11 atoms at and around the reacting bonds, with all the others held. Each is for r²SCAN+rVV10's own states, and needn't suit a method whose value is between others.", "warnings": "The optimiser's points go through the program's interface for dynamics, which can warn of a trajectory's energy whenever the search jumps to an unrelated structure. A real change of electronic state at a given structure shows against its single point, and is then listed as a doubt."}, "known_errors": ["This sort of step hasn't been checked against measurements. Where 17 of our saddles' energies from the gas were set against experiments, mostly for small molecules on silicon and metals, r²SCAN+rVV10 was off by 0.38 eV on average (70% of their mean size), and too low in 16. On the same structures the error was 0.30 eV (55%) in rev-vdW-DF2, 0.28 eV (51%) in RPBE.", "In 94 random steps of this kind, a second search with two to four times the tries found a path more than 0.1 eV lower, or one with no barrier, in 6, where barriers averaged 1.0 eV. Six slower ones hadn't ended, and neither search can find a mechanism that wasn't among its routes.", "On our structures, mostly of non-metals, VASP's single points repeated 133 of r²SCAN+rVV10's barriers to 0.008 eV on average (1% of their mean size), and 159 reaction energies to 0.012 eV (1%). A finer k-mesh moved such values by under 0.01 eV on average (under 1%), and by 0.17 eV at most.", "Energies are electronic ones, extrapolated to no smearing, with no zero-point, thermal or entropy terms and no spin–orbit coupling. They hold for this slab and coverage, and the slab's size wasn't varied for this case."], "doubts": ["Some of these results are doubtful; see the notes after them."], "reacting_bonds": {"site_and_mechanism": "the two bonds swap partners", "bonds_to_form": ["Sn161–Si11", "Cl162–H159"], "bonds_to_break": ["Sn161–Cl162", "Si11–H159"]}, "outcome": "One saddle was found on the path.", "values": [{"quantity": "barrier", "definition": "The energy of the saddle less that of the adsorbed complex. The path itself starts 0.57 eV above the latter, and no barrier between those two was calculated.", "eV": {"r²SCAN+rVV10": 1.07, "HSE06-D3(BJ)": 1.07, "rev-vdW-DF2": 0.93, "RPBE": 1.43, "ωB97M-V": 1.34}, "agreement": "The slab's 4 methods with dispersion span 0.41 eV, or 38% of r²SCAN+rVV10's value.", "zero_point_term_to_add_eV": {"r²SCAN+rVV10": -0.09}}, {"quantity": "saddle's energy from the gas", "definition": "The energy of the saddle less that of the reactants apart. It's negative where the saddle lies below the gas's level.", "eV": {"r²SCAN+rVV10": 0.7, "HSE06-D3(BJ)": 0.51, "rev-vdW-DF2": 0.56, "RPBE": 1.82, "ωB97M-V": 0.86}, "agreement": "The slab's 4 methods with dispersion agree on the sign, and span 0.35 eV, or 50% of r²SCAN+rVV10's value. RPBE, without dispersion, has the same sign as r²SCAN+rVV10.", "zero_point_term_to_add_eV": {"r²SCAN+rVV10": -0.08}}, {"quantity": "reverse barrier", "definition": "The energy of the saddle less that of the path's end.", "eV": {"r²SCAN+rVV10": 1.28, "HSE06-D3(BJ)": 1.41, "rev-vdW-DF2": 1.23, "RPBE": 1.53, "ωB97M-V": 1.51}, "agreement": "The slab's 4 methods with dispersion span 0.28 eV, or 22% of r²SCAN+rVV10's value.", "zero_point_term_to_add_eV": {"r²SCAN+rVV10": -0.08}}, {"quantity": "largest rise", "definition": "Each method's own largest rise from one state to a later one, between the reactants and the products, among the states that it calculated. In r²SCAN+rVV10 it's from the adsorbed complex to the saddle.", "eV": {"r²SCAN+rVV10": 1.07, "HSE06-D3(BJ)": 1.07, "rev-vdW-DF2": 0.93, "RPBE": 1.82, "ωB97M-V": 1.34}, "agreement": "The slab's 4 methods with dispersion span 0.41 eV, or 38% of r²SCAN+rVV10's value.", "zero_point_term_to_add_eV": {"r²SCAN+rVV10": -0.09}}, {"quantity": "adsorption energy", "definition": "The energy of the adsorbed complex less that of the reactants apart. It's negative where the gas binds, before it reacts. Only places near the reacting sites were searched.", "eV": {"r²SCAN+rVV10": -0.38, "HSE06-D3(BJ)": -0.56, "rev-vdW-DF2": -0.36, "RPBE": 0.39, "ωB97M-V": -0.49}, "agreement": "The slab's 4 methods with dispersion agree on the sign, and span 0.20 eV, or 53% of r²SCAN+rVV10's value. RPBE, without dispersion, has the opposite sign to r²SCAN+rVV10.", "zero_point_term_to_add_eV": {"r²SCAN+rVV10": 0.01}}, {"quantity": "reaction energy", "definition": "The energy of the products apart less that of the reactants apart. It's negative where the step releases energy. The surface after was relaxed from this path's end, and may not be in its lowest form.", "eV": {"r²SCAN+rVV10": -0.31, "HSE06-D3(BJ)": -0.63, "rev-vdW-DF2": -0.41, "RPBE": 0.2, "ωB97M-V": -0.39}, "agreement": "The slab's 4 methods with dispersion agree on the sign, and span 0.32 eV, or 103% of r²SCAN+rVV10's value. RPBE, without dispersion, has the opposite sign to r²SCAN+rVV10.", "zero_point_term_to_add_eV": {"r²SCAN+rVV10": -0.04}}, {"quantity": "reaction energy before anything leaves", "definition": "The energy of the path's end less that of the reactants apart.", "eV": {"r²SCAN+rVV10": -0.58, "HSE06-D3(BJ)": -0.9, "rev-vdW-DF2": -0.66, "RPBE": 0.28, "ωB97M-V": -0.66}, "agreement": "The slab's 4 methods with dispersion agree on the sign, and span 0.32 eV, or 55% of r²SCAN+rVV10's value. RPBE, without dispersion, has the opposite sign to r²SCAN+rVV10.", "zero_point_term_to_add_eV": {"r²SCAN+rVV10": 0.0}}, {"quantity": "desorption energy of what leaves", "definition": "The energy of the products apart less that of the path's end. It includes the surface's relaxation afterwards, and no barrier to it was searched for.", "eV": {"r²SCAN+rVV10": 0.27, "HSE06-D3(BJ)": 0.27, "rev-vdW-DF2": 0.25, "RPBE": -0.08, "ωB97M-V": 0.26}, "agreement": "The slab's 4 methods with dispersion agree on the sign, and span 0.02 eV, or 7% of r²SCAN+rVV10's value. RPBE, without dispersion, has the opposite sign to r²SCAN+rVV10.", "zero_point_term_to_add_eV": {"r²SCAN+rVV10": -0.04}}], "rate_constants": {"about": "log₁₀ of rates in s⁻¹ over one saddle at one site, by harmonic transition-state theory. Each takes its method's energies, and r²SCAN+rVV10's quantum vibrations of the atoms that the zero-point terms cover, with those under 50 cm⁻¹ raised to that. The spread is that of the methods with dispersion. It isn't the whole error, since tunnelling, other paths, anharmonic motion and the other atoms' entropy are left out. None is given where a barrier is too low for the theory, or from a molecule that the method binds by under 3kT. They haven't been checked against measurements, and aren't rates of growth or etching.", "tables": [{"of": "From the gas over the saddle. It's for a free site and an ideal gas at 1 Torr, and holds while adsorbed molecules mostly desorb again. None is given where they would mostly fill the site.", "rates": [{"celsius": 400, "log10_per_second": {"r²SCAN+rVV10": -3.4, "HSE06-D3(BJ)": -2.0, "rev-vdW-DF2": -2.4, "RPBE": -11.8, "ωB97M-V": -4.6}, "spread_in_decades": 2.6}, {"celsius": 600, "log10_per_second": {"r²SCAN+rVV10": -2.1, "HSE06-D3(BJ)": -1.0, "rev-vdW-DF2": -1.3, "RPBE": -8.6, "ωB97M-V": -3.0}, "spread_in_decades": 2.0}, {"celsius": 800, "log10_per_second": {"r²SCAN+rVV10": -1.2, "HSE06-D3(BJ)": -0.3, "rev-vdW-DF2": -0.6, "RPBE": -6.5, "ωB97M-V": -2.0}, "spread_in_decades": 1.7}, {"celsius": 1000, "log10_per_second": {"r²SCAN+rVV10": -0.6, "HSE06-D3(BJ)": 0.2, "rev-vdW-DF2": -0.1, "RPBE": -5.0, "ωB97M-V": -1.2}, "spread_in_decades": 1.4}]}, {"of": "From the adsorbed complex over the saddle. The molecule can desorb instead, so this doesn't rank gases by how readily they react.", "rates": [{"celsius": 400, "log10_per_second": {"r²SCAN+rVV10": 5.4, "HSE06-D3(BJ)": 5.4, "rev-vdW-DF2": 6.5, "RPBE": null, "ωB97M-V": 3.4}, "spread_in_decades": 3.1}, {"celsius": 600, "log10_per_second": {"r²SCAN+rVV10": 7.1, "HSE06-D3(BJ)": 7.1, "rev-vdW-DF2": 8.0, "RPBE": null, "ωB97M-V": 5.6}, "spread_in_decades": 2.4}, {"celsius": 800, "log10_per_second": {"r²SCAN+rVV10": 8.2, "HSE06-D3(BJ)": 8.2, "rev-vdW-DF2": 8.9, "RPBE": null, "ωB97M-V": 7.0}, "spread_in_decades": 1.9}, {"celsius": 1000, "log10_per_second": {"r²SCAN+rVV10": 9.0, "HSE06-D3(BJ)": 9.0, "rev-vdW-DF2": 9.6, "RPBE": null, "ωB97M-V": 7.9}, "spread_in_decades": 1.7}]}, {"of": "Backwards from the path's end over the saddle. The molecule can desorb instead, so this doesn't rank gases by how readily they react.", "rates": [{"celsius": 400, "log10_per_second": {"r²SCAN+rVV10": 2.8, "HSE06-D3(BJ)": 1.8, "rev-vdW-DF2": 3.2, "RPBE": null, "ωB97M-V": 1.0}, "spread_in_decades": 2.2}, {"celsius": 600, "log10_per_second": {"r²SCAN+rVV10": 4.8, "HSE06-D3(BJ)": 4.1, "rev-vdW-DF2": null, "RPBE": null, "ωB97M-V": null}}]}]}, "states": {"about": "All of these are r²SCAN+rVV10's, unless a key names another method. An atom's number is its place in the cell, and a bonded neighbour is any atom within about 1.3 times the sum of the covalent radii, which at a saddle can be a mere contact. Energies count from the surface before the step, with any arriving gas far away. An imaginary wavenumber is from DFT's curvature along a direction that the optimiser's model gave, so its size is a lower limit. Stiff vibrations are the harmonic ones above 1300 cm⁻¹, of the atoms around the reacting bonds alone. Bader's charges are left out where their basins were doubtful, and on a slab with covalent bonds between like atoms, where their signs can mislead. Löwdin's are on another scale, and are too positive by the electrons that their orbitals miss, as their mean shows. A slab's gap and edges are those of the whole thin slab at its k-points, surface states and underside included, so they aren't the material's own. Those points omit Γ, so they can overstate even the slab's gap, and serve only to compare states. Where a molecule has no bound empty level, its LUMO is a state of its box. The dipole is the whole cell's, and is positive where its positive end is on top.", "in_order": [{"state": "the surface before the step", "is": "a minimum", "lengths_Å": {"Si11–H159": 1.49}, "stiff_vibrations_per_cm": [2154, 2161], "bonded_neighbours_Å": {"Si11": "H159 1.49, Si23 2.36, Si27 2.36, Si12 2.41", "H159": "Si11 1.49"}, "loewdin_charges_e": {"Si11": 0.15, "H159": -0.04, "mean of all atoms": 0.04}, "gap_eV": {"r²SCAN+rVV10": 1.98, "HSE06-D3(BJ)": 2.43}, "band_edges_from_the_vacuum_eV": {"r²SCAN+rVV10": {"highest_filled": -5.37, "lowest_empty": -3.4}, "HSE06-D3(BJ)": {"highest_filled": -5.62, "lowest_empty": -3.19}}, "dipole_e_Å": 0.21}, {"state": "the arriving gas", "is": "a molecule of SnCl₄", "lengths_Å": {"Sn161–Cl162": 2.29}, "bonded_neighbours_Å": {"Sn161": "Cl162 2.29, Cl165 2.30, Cl163 2.30, Cl164 2.30", "Cl162": "Sn161 2.29"}, "loewdin_charges_e": {"Sn161": 1.33, "Cl162": -0.27, "mean of all atoms": 0.05}, "homo_lumo_gap_eV": {"r²SCAN+rVV10": 4.75, "HSE06-D3(BJ)": 5.72}}, {"state": "the adsorbed complex", "is": "a minimum off the path, the lowest that was found with the gas whole, which may lie at another site", "energy_eV": -0.38, "lengths_Å": {"Sn161–Cl162": 2.3, "Sn161–H159": 2.84, "Sn161–H154": 3.38}, "stiff_vibrations_per_cm": [2156, 2166], "bonded_neighbours_Å": {"H154": "Si10 1.49", "H159": "Si11 1.49", "Sn161": "Cl164 2.30, Cl165 2.30, Cl163 2.30, Cl162 2.30", "Cl162": "Sn161 2.30"}, "loewdin_charges_e": {"H154": -0.07, "H159": -0.09, "Sn161": 1.31, "Cl162": -0.26, "mean of all atoms": 0.04}, "gap_eV": {"r²SCAN+rVV10": 1.41, "HSE06-D3(BJ)": 1.97}, "dipole_e_Å": 0.13}, {"state": "the path's start", "is": "a minimum", "energy_eV": 0.19, "lengths_Å": {"Sn161–Si11": 2.57, "Cl162–H159": 3.02, "Sn161–Cl162": 2.47, "Si11–H159": 1.67}, "other_bonds_since_the_reactants": "Si12–H159 formed, and Si11–Si12 parted"}, {"state": "the saddle", "is": "a saddle", "energy_eV": 0.7, "lengths_Å": {"Sn161–Si11": 2.58, "Cl162–H159": 1.87, "Sn161–Cl162": 2.74, "Si11–H159": 1.78}, "angles_deg": {"Cl162–Sn161–Si11": 75, "H159–Si11–Sn161": 78, "Sn161–Cl162–H159": 72, "Si11–H159–Cl162": 125}, "imaginary_wavenumber_per_cm": 670, "stiff_vibrations_per_cm": [2195], "bonded_neighbours_Å": {"Si11": "H159 1.78, Si23 2.35, Si27 2.36, Si12 2.72, Sn161 2.58", "H159": "Si11 1.78, Si12 1.78", "Sn161": "Cl165 2.32, Cl163 2.34, Cl164 2.44, Cl162 2.74, Si11 2.58", "Cl162": "Sn161 2.74"}, "loewdin_charges_e": {"Si11": 0.1, "H159": 0.09, "Sn161": 1.05, "Cl162": -0.39, "mean of all atoms": 0.04}, "gap_eV": {"r²SCAN+rVV10": 1.82, "HSE06-D3(BJ)": 2.28}, "dipole_e_Å": -0.72, "other_bonds_since_the_reactants": "Si12–H159 formed"}, {"state": "the path's end", "is": "a minimum", "energy_eV": -0.58, "lengths_Å": {"Sn161–Si11": 2.58, "Cl162–H159": 1.3, "Sn161–Cl162": 3.78, "Si11–H159": 4.28}, "stiff_vibrations_per_cm": [2187, 2705], "bonded_neighbours_Å": {"Si11": "Si23 2.35, Si27 2.35, Si12 2.41, Sn161 2.58", "H159": "Cl162 1.30", "Sn161": "Cl163 2.34, Cl164 2.35, Cl165 2.37, Si11 2.58", "Cl162": "H159 1.30"}, "loewdin_charges_e": {"Si11": -0.03, "H159": 0.25, "Sn161": 1.0, "Cl162": -0.21, "mean of all atoms": 0.04}, "gap_eV": {"r²SCAN+rVV10": 1.94, "HSE06-D3(BJ)": 2.4}, "dipole_e_Å": -0.34}, {"state": "the surface after the step", "is": "a minimum", "lengths_Å": {"Sn161–Si11": 2.58}, "stiff_vibrations_per_cm": [2172], "bonded_neighbours_Å": {"Si11": "Si23 2.35, Si27 2.35, Si12 2.40, Sn161 2.58", "Sn161": "Cl165 2.33, Cl163 2.35, Cl164 2.35, Si11 2.58"}, "loewdin_charges_e": {"Si11": -0.04, "Sn161": 1.02, "mean of all atoms": 0.04}, "gap_eV": {"r²SCAN+rVV10": 1.95, "HSE06-D3(BJ)": 2.41}, "band_edges_from_the_vacuum_eV": {"r²SCAN+rVV10": {"highest_filled": -5.82, "lowest_empty": -3.87}, "HSE06-D3(BJ)": {"highest_filled": -6.07, "lowest_empty": -3.67}}, "dipole_e_Å": -0.38}, {"state": "the leaving gas", "is": "a molecule of HCl", "lengths_Å": {"Cl162–H159": 1.28}, "stiff_vibrations_per_cm": [2970], "bonded_neighbours_Å": {"H159": "Cl162 1.28", "Cl162": "H159 1.28"}, "loewdin_charges_e": {"H159": 0.28, "Cl162": -0.19, "mean of all atoms": 0.05}, "homo_lumo_gap_eV": {"r²SCAN+rVV10": 7.77, "HSE06-D3(BJ)": 8.29}}]}, "structures": {"about": "Positions in Å of the reacting groups and the atoms that hold them, with the vacuum along +z. The slab is periodic in its plane, so two bonded atoms may be printed a cell apart. The minima and saddles are r²SCAN+rVV10's.", "the path's start": "Si11 8.03 7.65 14.96; Si12 11.25 7.68 14.94; Si23 7.77 5.68 13.75; Si27 7.77 9.66 13.77; H159 9.67 7.66 15.25; Sn161 7.45 7.81 17.46; Cl162 9.37 9.34 17.74; Cl163 5.79 9.42 17.86; Cl164 5.78 6.07 16.63; Cl165 7.97 6.52 19.31", "the saddle": "Si11 8.32 7.65 14.94; Si12 11.03 7.68 14.95; Si23 7.82 5.69 13.74; Si27 7.79 9.65 13.79; H159 9.66 8.27 15.92; Sn161 7.31 7.66 17.31; Cl162 9.48 9.32 17.46; Cl163 5.82 9.44 17.62; Cl164 5.70 5.89 16.80; Cl165 7.97 6.77 19.35", "the path's end": "Si11 8.46 7.68 14.88; Si12 10.86 7.68 14.99; Si23 7.79 5.73 13.75; Si27 7.79 9.65 13.77; H159 9.69 8.76 18.82; Sn161 7.31 7.47 17.18; Cl162 10.02 9.88 18.25; Cl163 6.07 9.31 17.93; Cl164 5.70 5.75 17.12; Cl165 8.60 6.78 19.04"}, "notes_on_the_results": {"doubts": ["The path's start lies 0.57 eV above the adsorbed complex. No path up to it was converged, so a higher saddle may lie there. Or a much easier way may start from that complex.", "By the path's start, Si11–Si12 parted too. The equation doesn't show that, and the energies include it."]}, "run_times": ["relaxations with the learned potential PET-MAD and D3(BJ) (160 atoms): 26 s on 8 vCPUs (AMD EPYC).", "search for the step's paths with the learned potential PET-MAD and D3(BJ) (165 atoms): 6,344 s on 16 vCPUs (AMD EPYC).", "r²SCAN+rVV10 relaxation in our DFT code, with the learned potential PET-MAD choosing the steps, 5 runs (160 to 165 atoms): 46 to 152 s each on 16 vCPUs (AMD EPYC).", "r²SCAN+rVV10 single point in our DFT code, with a search for lower electronic states, 8 runs (160 to 165 atoms): 113 to 386 s each on 16 vCPUs (AMD EPYC, Intel Xeon).", "r²SCAN+rVV10 relaxation of a molecule in our DFT code, with the learned potential PET-MAD choosing the steps, 2 runs (2 to 5 atoms): 12 to 122 s each on 8 vCPUs (AMD EPYC, Intel Xeon).", "r²SCAN+rVV10 single point of a molecule in our DFT code, with a search for lower electronic states, 2 runs (2 to 5 atoms): 16 to 68 s each on 8 vCPUs (AMD EPYC, Intel Xeon).", "r²SCAN+rVV10 search for saddles and their ends in our DFT code, with the learned potential PET-MAD choosing the steps (165 atoms): 3,420 s on 16 vCPUs (AMD EPYC).", "rev-vdW-DF2 single point of a molecule in our DFT code, with a search for lower electronic states, 2 runs (2 to 5 atoms): 15 to 54 s each on 8 vCPUs (AMD EPYC, Intel Xeon).", "RPBE single point of a molecule in our DFT code, with a search for lower electronic states, 2 runs (2 to 5 atoms): 8 to 12 s each on 8 vCPUs (AMD EPYC, Intel Xeon).", "HSE06-D3(BJ) single point of a molecule in our DFT code, with a search for lower electronic states, 2 runs (2 to 5 atoms): 21 to 24 s each on 8 vCPUs (AMD EPYC, Intel Xeon).", "ωB97M-V single point of a molecule in our DFT code, with a search for lower electronic states, 2 runs (2 to 5 atoms): 53 to 60 s each on 8 vCPUs (AMD EPYC, Intel Xeon).", "rev-vdW-DF2 single point in our DFT code, with a search for lower electronic states (160 atoms): 60 s on 16 vCPUs (AMD EPYC).", "RPBE single point in our DFT code, with a search for lower electronic states (160 atoms): 47 s on 16 vCPUs (AMD EPYC).", "HSE06-D3(BJ) single point in our DFT code, with a search for lower electronic states (160 atoms): 34 s on one H200.", "ωB97M-V single point in our DFT code, with a search for lower electronic states (160 atoms): 67 s on one H200.", "rev-vdW-DF2 single points on 4 structures in our DFT code, with a search for lower electronic states (165 atoms): 871 s on 16 vCPUs (Intel Xeon).", "RPBE single points on 4 structures in our DFT code, with a search for lower electronic states (165 atoms): 668 s on 16 vCPUs (Intel Xeon).", "HSE06-D3(BJ) single points on 4 structures in our DFT code, with a search for lower electronic states (165 atoms): 7,830 s on 16 vCPUs (Intel Xeon).", "a run of our DFT code that needed more memory (163 atoms): 1,140 s on 16 vCPUs (AMD EPYC).", "ωB97M-V single points on 4 structures in our DFT code, with a search for lower electronic states (165 atoms): 9,026 s on 32 vCPUs (AMD EPYC 9755).", "r²SCAN+rVV10 force constants by finite differences in our DFT code, 5 runs (160 to 165 atoms): 451 to 6,241 s each on 16 vCPUs (AMD EPYC, Intel Xeon).", "r²SCAN+rVV10 force constants by finite differences in our DFT code, 2 runs (2 to 5 atoms): 49 to 138 s each on 8 vCPUs (AMD EPYC, Intel Xeon)."]}